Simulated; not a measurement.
{"formula": "YbAg2Si2", "space_group": "I4/mmm", "property": "Bader charges", "method": {"name": "r²SCAN, with Bader's analysis of the density", "program": "our DFT code", "known_error": "In our tests on over 100 crystals, our DFT code's and VASP's mean charges of an element differed by 0.01 e in the median, and by about 0.3 e at most, in perchlorates, where our DFT code's match a calculation with all the electrons."}, "notes": ["A Bader charge is not an oxidation state: in a salt it's usually smaller, and in an alloy it also counts how the atoms share the space.", "Our own script averages the atoms' charges, and gives any maximum of the density on a bond between two like atoms of a non-metal or metalloid to those atoms.", "Electrons between the atoms, as in an electride, count as an atom's unless the density has a maximum there.", "The values leave out spin–orbit coupling.", "The remaining notes are on the crystal's structure and ground state.", "r²SCAN binds trivalent Yb too weakly, by about 0.6 eV for each Yb atom beyond its usual error, and divalent YbCl₂ by 0.4, in our tests against measurement. It also puts Yb's filled 4f levels too high, which narrows the gap of a compound of divalent Yb or closes it."], "caution": "The crystal's structure or ground state is in some doubt; see the notes after the results.", "structure": {"cell": {"a": 4.168, "c": 10.658}, "sites": [["Yb", "2a", 0, 0, 0], ["Ag", "4d", 0, 0.5, 0.25], ["Si", "4e", 0, 0, 0.3935]], "relaxed_in": "r²SCAN", "starting_structure": "a calculated one from the Materials Project"}, "values": {"mean_charges_e": {"Yb": 1.48, "Ag": -0.35, "Si": -0.39}, "mean_basin_volumes_Å3": {"Yb": 16.4, "Ag": 19.2, "Si": 18.9}}, "ground_state": {"method": "r²SCAN", "program": "our DFT code", "energy_above_hull_meV_per_atom": 0, "magnetic_order": "none"}, "notes_on_the_results": {"notes": ["The remaining notes are on the crystal's structure and ground state.", "Spin–orbit coupling takes the ground state's density of states at the Fermi level from 0.45 to 0.91 per eV per atom. So large a change may come from a sharp peak, and is then unreliable."]}, "run_times": {"this_property": ["Our DFT code, r²SCAN single point with Bader charges (5 atoms, 972 k-points): 9 s on 4 vCPUs (AMD EPYC)."]}}